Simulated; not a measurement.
{"formula": "SnAs2Se4", "space_group": "Cmcm", "property": "Bader charges", "method": {"name": "r²SCAN, with Bader's analysis of the density", "program": "our DFT code", "known_error": "In our tests on over 100 crystals, our DFT code's and VASP's mean charges of an element differed by 0.01 e in the median, and by about 0.3 e at most, in perchlorates, where our DFT code's match a calculation with all the electrons."}, "notes": ["Sites are numbered by element in the order of the structure's list, and are given only where an element's atoms differ by 0.05 e or more.", "A Bader charge is not an oxidation state: in a salt it's usually smaller, and in an alloy it also counts how the atoms share the space.", "Our own script averages the atoms' charges, and gives any maximum of the density on a bond between two like atoms of a non-metal or metalloid to those atoms.", "The values leave out spin–orbit coupling."], "caution": "The crystal's structure or ground state is in some doubt; see the notes after the results.", "values": {"mean_charges_e": {"Sn": 0.92, "As": 0.63, "Se": -0.54}, "charges_of_unlike_sites_e": {"Se1": -0.58, "Se2": -0.71, "Se3": -0.44}, "mean_basin_volumes_Å3": {"Sn": 25.6, "As": 17.8, "Se": 28.0}}, "structure": {"cell": {"a": 3.886, "b": 12.966, "c": 13.737}, "sites": [["Sn", "4c", 0, 0.067, 0.25], ["As", "8f", 0, 0.3564, 0.0534], ["Se", "4a", 0, 0, 0], ["Se", "4c", 0, 0.4234, 0.25], ["Se", "8f", 0, 0.2691, 0.6122]], "relaxed_in": "r²SCAN", "starting_structure": "a calculated one from the Alexandria database"}, "ground_state": {"method": "r²SCAN", "program": "our DFT code", "energy_above_hull_meV_per_atom": 108, "magnetic_order": "none"}, "notes_on_the_results": {"notes": ["The remaining notes are on the crystal's structure and ground state.", "In r²SCAN, a gap as narrow as this crystal's is often half the real one, or less."]}, "run_times": {"this_property": ["Our DFT code, r²SCAN single point with Bader charges (14 atoms, 324 k-points): 19 s on 16 vCPUs (AMD EPYC)."]}}